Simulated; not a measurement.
{"formula": "GdZnSn2", "space_group": "P4/nmm", "property": "surface energy and work function", "of": {"face": "(1 0 0)", "termination": "GdZnSn2, with GdZnSn2 at 2.18 Å beneath it as cut"}, "method": {"name": "r²SCAN on a slab", "program": "dft"}, "notes": ["The values leave out spin–orbit coupling.", "The remaining notes are on the crystal's structure and ground state.", "r²SCAN puts grey tin, the reference for Sn, about 0.1 eV per atom too far below white tin, the metal (against the real difference in Mehl et al., arXiv:2010.07168). So a metal's formation energy can be about 0.1 eV too high for each Sn atom, as our fit to measured intermetallics also finds, with a wide scatter. That changes its energy above the hull only where elemental Sn is a competing phase.", "r²SCAN can choose the wrong magnetic order in a metal."], "caution": "Some of these results are doubtful; see the notes after them.", "values": {"surface_energy_J_per_m2": null, "work_function_eV": null}, "structure": {"origin_choice": 2, "cell": {"a": 4.356, "c": 9.943}, "sites": [["Gd", "2c", 0.25, 0.25, 0.2481], ["Zn", "2a", 0.75, 0.25, 0], ["Sn", "2b", 0.75, 0.25, 0.5], ["Sn", "2c", 0.25, 0.25, 0.825]], "relaxed_in": "r²SCAN", "starting_structure": "a calculated one from the Open Quantum Materials Database", "slab": {"atoms": 48, "thickness_A": 13.1, "surface_cell": {"a": 8.71, "b": 9.94, "gamma": 90.0}}}, "ground_state": {"method": "r²SCAN", "program": "dft", "energy_above_hull_meV_per_atom": 23, "magnetic_order": "antiferromagnetic"}, "notes_on_the_results": {"notes": ["More than 3.5 Å below the face, neighbouring atoms move 0.5 Å against each other as the slab relaxes, so it may no longer be a piece of this crystal. So its figures are unreliable, and none is given as a value.", "The cut breaks 13.9 Gd–Sn (3.16 to 3.32 Å), 4.6 Gd–Zn (3.29 Å), 4.6 Sn–Sn (3.08 Å), 4.6 Zn–Sn (2.79 Å) and 4.6 Zn–Zn (3.08 Å) bonds per nm², for the two new faces together.", "The slab is bare and stoichiometric. A learned potential (PET-OMat, with Tb for Gd) chose its cut and starting positions, from which r²SCAN relaxed it."], "on_the_method": {"known_error": "None applies, since it gives no value."}}, "run_times": {"this_property": ["The learned potential PET-OMat, first guess at the structure, which DFT may not use (16 atoms): 8 s on 4 vCPUs (AMD EPYC).", "The learned potential PET-OMat, screening and relaxations of candidate slabs, 4 runs (at most 96 atoms): from 31 s (1 face) to 3.3 min (12 faces) on 16 vCPUs, summing to 6.4 min.", "r²SCAN relaxation in a fixed cell, 4 runs (spin-polarised, cell with vacuum): from 57 s (32 atoms, 36 k-points, 4 steps) to 3.6 min (32 atoms, 36 k-points, 7 steps) on 16 vCPUs (AMD EPYC), summing to 9.8 min.", "r²SCAN single point, 7 runs (spin-polarised): from 25 s (16 atoms, 567 k-points) to 2.9 min (48 atoms, 42 k-points, cell with vacuum) on 16 vCPUs (AMD EPYC), summing to 11 min.", "Together these used 7.2 vCPU-hours.", "These runs were for 4 cuts of its faces together."]}}